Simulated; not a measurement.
{"formula": "GeSb2Se4", "space_group": "R3m", "property": "band gap", "method": {"name": "HSE06, without phonons or spin–orbit coupling, but for the values that name the coupling", "program": "dft"}, "notes": ["HSE06's band edges were sought on its k-mesh, at points where the ground state's bands lie at or near their edges, and where its own levels pointed to a narrower gap. So a place that symmetry doesn't fix is usually taken from those bands, and is only rough.", "The change that spin–orbit coupling makes to the gap is from HSE06 made self-consistent with it.", "The gap with the coupling is the one to compare with measurement.", "In our tests on 16 gaps under 4 eV, HSE06 with the coupling was 0.2 eV narrower than measured on average, and it can be 1 eV narrower in an ionic crystal.", "Coordinates of k are in the reciprocal axes of the conventional cell."], "caution": "Some of these results are doubtful; see the notes after them.", "values": {"band_gap_eV": 0.32, "gap_type": "direct", "valence_top_at": "near k = (0.01, 0.02, 1.48)", "conduction_bottom_at": "near k = (0.01, 0.02, 1.48)", "least_direct_gap_eV": 0.32, "band_gap_with_spin_orbit_eV": 0.08, "least_direct_gap_with_spin_orbit_eV": 0.08}, "structure": {"cell": {"a": 3.984, "c": 39.619}, "sites": [["Ge", "3a", 0, 0, 0], ["Sb", "3a", 0, 0, 0.1416], ["Sb", "3a", 0, 0, 0.5708], ["Se", "3a", 0, 0, 0.2777], ["Se", "3a", 0, 0, 0.4358], ["Se", "3a", 0, 0, 0.6987], ["Se", "3a", 0, 0, 0.8572]], "relaxed_in": "r²SCAN+rVV10", "starting_structure": "a calculated one, made by putting other elements into a structure from the Materials Project or the Crystallography Open Database and relaxing it with the learned potential PET-OMat"}, "ground_state": {"method": "r²SCAN+rVV10", "program": "dft", "energy_above_hull_meV_per_atom": 45, "band_gap_eV": 0.27, "band_gap_with_spin_orbit_eV": 0.0, "magnetic_order": "none"}, "notes_on_the_results": {"notes": ["In so narrow a gap the coupling may have inverted the bands, which this calculation doesn't check.", "The remaining notes are on the crystal's structure and ground state.", "Another structure of this formula, one from OQMD in space group R-3m, lies 15 meV per atom below the crystal."], "on_the_method": {"known_error": "In our tests on 27 semiconductors to which it gave under 1 eV, HSE06 missed the measured gap by 0.2 eV on average."}}, "run_times": {"this_property": ["HSE06 single point with band energies, 4 runs (7 atoms, 100 k-points): from 37 min (bands at 4 k-points) to 65 min (bands at 18 k-points) on 16 vCPUs, summing to 3.3 h.", "HSE06+SOC single point with band energies, 5 runs (7 atoms, 100 k-points): from 50 min (bands at 3 k-points) to 2.7 h (bands at 19 k-points) on 32 vCPUs (AMD EPYC), summing to 9.5 h.", "Together these used 356 vCPU-hours."]}}